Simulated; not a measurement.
{"formula": "BaO", "space_group": "Fm-3m", "property": "an insulator's onset of absorption, refractive index and limiting solar efficiency", "method": {"name": "an absorption spectrum, starting from the crystal as relaxed in r²SCAN", "program": "dft", "settings": {"gap": "own", "wavelength": 589, "thickness": 500}, "run_in": "r²SCAN", "by_quantity": ["optical gap: r²SCAN with independent particles and r²SCAN's gap, where absorption reaches 1 per μm", "birefringence: r²SCAN with independent particles and r²SCAN's gap, at 589 nm; in size", "birefringence: r²SCAN with independent particles and r²SCAN's gap, at long wavelengths; in size", "electronic permittivity: r²SCAN with independent particles and r²SCAN's gap", "refractive index: r²SCAN with independent particles and r²SCAN's gap, at 589 nm", "refractive index: r²SCAN with independent particles and r²SCAN's gap, at long wavelengths"], "in_general": "Direct transitions are summed as independent particles, usually on r²SCAN's bands, and all are moved by one shift, to the chosen method's least direct gap. Excitons, local fields, phonons and spin–orbit coupling are left out. Abbe numbers are typically a quarter too high, and absorption near the edge is often only half the measured. The DFT code gives the shifted dielectric function and the gap's transitions, from few k-points, since it interpolates by k·p theory. Our own scripts work out the absorption, indices, Kane energy and a film's limiting efficiency under NREL's ASTM G173 spectrum."}, "structure": {"cell": {"a": 5.544}, "sites": [["Ba", "4a", 0, 0, 0], ["O", "4b", 0.5, 0.5, 0.5]], "relaxed_in": "r²SCAN", "starting_structure": "a measured one from the Crystallography Open Database"}, "values": {"photon_energy_at_which_absorption_reaches_1_per_μm_in_eV": 2.63, "height_of_the_onset_of_absorption_above_the_band_gap_in_eV": 0.25, "Kane_energy_of_the_transition_across_the_least_direct_gap_in_eV": 0.0, "spread_of_the_onset_of_absorption_between_polarisations_in_eV": 0, "absorption_coefficient_at_589_nm_in_per_μm": 0, "limiting_solar_efficiency_of_a_film_500_nm_thick_in_%": 9.0, "refractive_index_at_589_nm": 2.08, "refractive_index_at_589_nm_if_that_lies_below_the_direct_gap": 2.08, "long-wave_refractive_index_by_independent_particles": 2.0, "electronic_permittivity_by_independent_particles": 3.99, "birefringence_at_589_nm": 0, "birefringence_at_589_nm_if_that_lies_below_the_direct_gap": 0, "long-wave_birefringence_by_independent_particles": 0, "Abbe_number": null}, "notes_on_the_results": {"notes": ["Optical spectrum by independent particles, in the DFT code with r²SCAN, without excitons, local fields, phonons or spin–orbit coupling. The least direct gap is the same as in r²SCAN, 2.38 eV. That is also its band gap.", "The transition across r²SCAN's least direct gap, at X, is forbidden or nearly so: its Kane energy 2|p|²/m is under 0.01 eV. No transition at that point up to 3.0 eV higher has a mean Kane energy of 1 eV.", "Averaged over polarisations, absorption reaches 1 per μm (10⁴ cm⁻¹) at 2.63 eV, which is 0.25 eV above the band gap of 2.38 eV, and 10 per μm at 4.65 eV. At 589 nm (2.10 eV) there is none.", "Up to 9 eV, the mean ε₂ has peaks of 4.7 at 7.0 eV and 6.6 at 8.3 eV.", "With the ions held, the mean permittivity is 3.99 in the static limit, for a long-wave index of 2.00. At 589 nm the refractive index is 2.08. The index rises by 0.1137 from 656 to 486 nm, for an Abbe number of 9.5, which doesn't count, since the crystal absorbs at or near those wavelengths.", "Sunlight (AM1.5G) offers 7.8 mA/cm² above the band gap of 2.38 eV, of which a film 500 nm thick on a mirror, with no reflection at its front, absorbs 4.7. With only the radiative loss of a perfect absorber with that gap, the film's efficiency would be 9.0%."]}, "run_times": {"this_calculation": ["r²SCAN single point with independent-particle optics, 2 runs (2 atoms, 7×7×7 k-mesh): 2 s (1 k-point for the optics, 10 empty bands) and 7 s (14 empty bands) on 4 vCPUs (Intel Xeon)."]}}